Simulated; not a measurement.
{"formula": "CaMgPuN3", "space_group": "P2_1/m", "property": "Bader charges", "method": {"name": "r²SCAN, with Bader's analysis of the density", "program": "our DFT code", "known_error": "In our tests on over 100 crystals, our DFT code's and VASP's mean charges of an element differed by 0.01 e in the median, and by about 0.3 e at most, in perchlorates, where our DFT code's match a calculation with all the electrons."}, "notes": ["Sites are numbered by element in the order of the structure's list, and are given only where an element's atoms differ by 0.05 e or more.", "A Bader charge is not an oxidation state: in a salt it's usually smaller, and in an alloy it also counts how the atoms share the space.", "Our own script averages the atoms' charges, and gives any maximum of the density on a bond between two like atoms of a non-metal or metalloid to those atoms.", "Electrons between the atoms, as in an electride, count as an atom's unless the density has a maximum there.", "The values leave out spin–orbit coupling.", "The remaining notes are on the crystal's structure and ground state.", "A partly filled 5f shell has several states in r²SCAN, and a calculation can end in one that is up to 0.1 eV per atom above the lowest, with another gap and another ranking of the magnetic orders. In our tests, r²SCAN's volumes for metals with moments on plutonium ran from 6% too small to 10% too large.", "The ground state's moments on plutonium are the spins alone, without the orbital moments that spin–orbit coupling brings. The real moments on plutonium, and their order, may be quite different, and in many such metals they vanish.", "DFT can miss strong correlation in the 5f bands of plutonium, so the real states at the Fermi level may be quite different.", "r²SCAN can give a metal moments that are too large, or that the real one lacks, and can choose the wrong order."], "caution": "The crystal's structure or ground state is in some doubt; see the notes after the results.", "values": {"mean_charges_e": {"Ca": 1.44, "Mg": 1.7, "Pu": 2.04, "N": -1.73}, "charges_of_unlike_sites_e": {"N1": -1.86, "N2": -1.77, "N3": -1.55}, "mean_basin_volumes_Å3": {"Ca": 11.6, "Mg": 5.4, "Pu": 15.6, "N": 15.8}}, "structure": {"cell": {"a": 5.838, "b": 3.418, "c": 8.026, "beta": 91.72}, "sites": [["Ca", "2e", 0.0816, 0.25, 0.1766], ["Mg", "2e", 0.7583, 0.25, 0.4968], ["Pu", "2e", 0.415, 0.25, 0.8141], ["N", "2e", 0.1072, 0.25, 0.6617], ["N", "2e", 0.4339, 0.25, 0.3305], ["N", "2e", 0.7113, 0.25, 0.0088]], "relaxed_in": "r²SCAN", "starting_structure": "a calculated one from the Alexandria database"}, "ground_state": {"method": "r²SCAN", "program": "our DFT code", "energy_above_hull_meV_per_atom": 60, "magnetic_order": "ferromagnetic"}, "notes_on_the_results": {"notes": ["The remaining notes are on the crystal's structure and ground state.", "The ground state's bands, in r²SCAN, touch or overlap only slightly, and that functional can close a real gap."]}, "run_times": {"this_property": ["Our DFT code, r²SCAN single point with Bader charges (12 atoms, 576 k-points, spin-polarised): 34 s on 16 vCPUs (AMD EPYC)."]}}